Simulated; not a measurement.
{"formula": "Ba2NiRhSn4", "space_group": "Amm2", "property": "optical response and colour of a metal", "method": {"name": "r²SCAN", "program": "dft", "known_error": "In our tests on 21 metals, its reflectance near 633 nm missed the measured one by 4 percentage points in the median, but by 19 to 28 in copper, TiN and AuAl₂, and in an earlier test by 38 in VN."}, "notes": ["The spectrum is that of independent particles, without local fields or spin–orbit coupling. The free electrons' damping isn't calculated, but taken as 0.1 eV. The transitions between bands are smeared by 0.1 eV, and their lifetimes, which would smooth peaks and dips, are left out.", "A reflectance is a flat surface's at normal incidence, and the colour is that of its mirror reflection in daylight. They and ε are means over polarisations. The film is free-standing and has that mean ε, and the sunlight is AM1.5G. The sphere is far smaller than the wavelength, and a value for a range is a mean over photon energy. The dip is the lowest clear local minimum from 390 to 750 nm, and its place is only rough.", "The lowest plasmon is taken as the first energy at which ε₁ rises through zero with an ε₂ under 2, or under 5 if that zero is sharp. The strongest peak of energy loss can lie far higher. Over 8 eV ε₁ often grazes zero, so the plasmon can be many eV wide, and another zero could have counted. Its energy hasn't been tested against measurement."], "structure": {"cell": {"a": 7.61, "b": 4.336, "c": 12.818}, "sites": [["Ba", "2a", 0, 0, 0], ["Ba", "2b", 0.5, 0, 0.1013], ["Ni", "2a", 0, 0, 0.2705], ["Rh", "2b", 0.5, 0, 0.8313], ["Sn", "4c", 0.1933, 0, 0.719], ["Sn", "4c", 0.2988, 0, 0.3801]], "relaxed_in": "r²SCAN", "starting_structure": "a calculated one from the Open Quantum Materials Database"}, "values": {"unscreened_plasma_energy_of_free_electrons_eV": 3.89, "least_unscreened_plasma_energy_over_polarisations_eV": 2.86, "polarisation_of_plasmon_and_onset": "along a", "lowest_plasmon_eV": 11.46, "interband_onset_eV": null, "reflectance_percent": {"450 nm": 44, "550 nm": 41, "633 nm": 40, "650 nm": 40}, "permittivity_at_633_nm": {"ε1": 3.5, "ε2": 11}, "dip_in_reflectance": {"wavelength_nm": 610, "reflectance_percent": 40}, "interband_ε2": {"0.5 eV": 42, "0.75 eV": 23, "1 eV": 18, "1.25 eV": 16, "1.5 eV": 12, "2 eV": 11, "3 eV": 12, "5 eV": 8.9}, "colour_CIELAB": {"L*": 70, "a*": 0, "b*": -3, "C*": 3}, "sunlight_absorbed_by_an_opaque_piece_percent": 50, "daylight_through_a_10_nm_film_percent": 35, "width_of_hyperbolic_range_eV": 0.0, "absorption_of_a_small_sphere_in_water_um2_per_um3": {"400 to 700 nm": 17, "700 to 1350 nm": 9.5}, "mean_interband_ε2_from_800_to_2500_nm": 20}, "ground_state": {"method": "r²SCAN", "program": "dft", "energy_above_hull_meV_per_atom": 16, "magnetic_order": "none"}, "notes_on_the_results": {"notes": ["The free electrons' plasma energy is 3.89 eV (4.5 along a, 4.1 along b and 2.9 along c). The plasmon is given for light polarised along a, where the crystal conducts best. That polarisation's ε₁ first rises through zero at 1.59 eV, but with an ε₂ of 10 that is too damped to count as a plasmon. The lowest zero that is sharp, or has little loss, is the plasmon at 11.46 eV.", "Up to 8 eV, the mean ε₂ of the transitions between bands has a local peak of 13 at 2.6 eV. For light polarised along a, the ε₂ of the transitions between bands is already over 1 at 0.3 eV, the lowest energy that is looked at, so no onset is given. A clear window, in which it stays under 1 just above the plasmon, is looked for only where the plasmon lies under 5 eV.", "At 633 nm, depending on the polarisation, it reflects 42% along a, 41% along b and 36% along c, a contrast of 6 points.", "The absorption of a small sphere of it in water has no strong, clear peak between 0.5 and 5 eV, but rises to 55 μm² per μm³ by 5 eV. The sphere's plasmon needs ε₁ near −3.5 and a small ε₂.", "From 2.98 eV to 4.63 eV, ε₁ is negative for one polarisation and positive for another, and that is the widest of several such stretches. But to count as hyperbolic it has to be larger in size than ε₂ in both, and no such range is 0.05 eV wide. Within that stretch it comes nearest at 4.08 eV, where ε is −2.3 + 8.2i along a, −0.77 + 9.4i along b and 4.3 + 8.3i along c."]}, "run_times": {"this_property": ["r²SCAN single point with independent-particle optics (8 atoms, 300 k-points, 136 bands, k·p interpolation between the k-points): 2.4 min on 4 vCPUs (AMD EPYC)."]}}